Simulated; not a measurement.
{"formula": "Hf3ZrZnGa11", "space_group": "P4mm", "property": "orbital make-up of the electronic states", "method": {"name": "r²SCAN, with Löwdin's projections of the states", "program": "our DFT code", "known_error": "In our tests on 61 crystals, our DFT code and VASP agreed within 0.05 eV on a centre and 1 point on a share nine times in ten, but another choice of orbitals often changes a share by 10 to 60% of itself, and typically moves a centre by 0.1 eV, or by 0.3 for an early metal's d and 0.7 for a metal's p."}, "notes": ["Our DFT code projects the states on free atoms' orbitals, made orthogonal by Löwdin's method, and our own script averages over energy, so counts and shares are approximate.", "A shell's centre is the mean energy of the middle 80% of its filled states, over all its element's atoms, and its marks are the means around their 10% and 90% points. Its count includes its share of the bonds, so a formally empty shell has one too.", "In our tests against measurement (in arXiv:1505.05245 and arXiv:2007.11150), r²SCAN put the d states of Zn and Cd 1.6 to 3.2 eV too high.", "Energies are from the Fermi level, and states are counted down to −17 eV. A shell may have gaps between its marks, so its centre is a mean and needn't be a level. Weight in a distant band can pull a mark far out, and the centre too.", "Densities of states are of both spins, and are converged to about 5%, except beside narrow peaks and in dips. Those at the Fermi level are averaged over about 0.1 eV, so beside a steep edge they take in its tail.", "The rest of the states lies in shells that aren't named, such as most elements' outer s, or in no orbital, as between the atoms. Most metals' empty p shells aren't projected on, so their neighbours' counts and shares take in part of that weight.", "These states are calculated without spin–orbit coupling, which would split Hf 5d."], "structure": {"cell": {"a": 3.941, "c": 17.229}, "sites": [["Hf", "1a", 0, 0, 0], ["Hf", "1a", 0, 0, 0.2343], ["Hf", "1b", 0.5, 0.5, 0.4974], ["Zr", "1b", 0.5, 0.5, 0.7343], ["Zn", "1b", 0.5, 0.5, 0.2386], ["Ga", "1a", 0, 0, 0.4856], ["Ga", "1a", 0, 0, 0.7388], ["Ga", "1b", 0.5, 0.5, 0.9966], ["Ga", "2c", 0.5, 0, 0.1196], ["Ga", "2c", 0.5, 0, 0.3611], ["Ga", "2c", 0.5, 0, 0.6143], ["Ga", "2c", 0.5, 0, 0.8682]], "relaxed_in": "r²SCAN", "starting_structure": "a calculated one, made by putting other elements into a structure from the Materials Project or the Crystallography Open Database and relaxing it with the learned potential PET-OMat"}, "values": {"filled_shells": {"Hf 5d": {"electrons_per_atom": 3.4, "centre_eV": -2.69, "lower_mark_eV": -7.0, "upper_mark_eV": -0.6}, "Zr 4d": {"electrons_per_atom": 3.4, "centre_eV": -2.61, "lower_mark_eV": -6.6, "upper_mark_eV": -0.7}, "Zn 3d": {"electrons_per_atom": 9.9, "centre_eV": -7.65, "lower_mark_eV": -7.9, "upper_mark_eV": -7.2}, "Ga 4s": {"electrons_per_atom": 1.0, "centre_eV": -6.7, "lower_mark_eV": -10.3, "upper_mark_eV": -2.6}, "Ga 4p": {"electrons_per_atom": 2.1, "centre_eV": -4.0, "lower_mark_eV": -8.9, "upper_mark_eV": -1.1}}, "states_at_the_fermi_level_per_eV_per_atom": 0.22, "mean_states_per_eV_per_atom_in_ranges_from_the_fermi_level": {"−1.5 to 0 eV": 0.36, "−0.3 to 0 eV": 0.22, "0 to 0.3 eV": 0.23, "0 to 1.5 eV": 0.34}, "shares_at_the_fermi_level_percent": {"Hf 5d": 37, "Ga 4p": 34, "Zr 4d": 12, "Ga 4s": 11, "the rest": 6}, "states_at_the_fermi_level_per_eV_per_atom_of_its_element": {"Hf 5d": 0.44, "Zr 4d": 0.44, "Zn 3d": 0.01, "Ga 4s": 0.034, "Ga 4p": 0.11}}, "ground_state": {"method": "r²SCAN", "program": "our DFT code", "energy_above_hull_meV_per_atom": 13, "magnetic_order": "none"}, "notes_on_the_results": {"notes": ["Within 1.5 eV of the Fermi level the density of states, per eV and atom and averaged over about 0.1 eV, is highest (0.62) at the lower end of that range. Within 1.5 eV of the Fermi level it is lowest (0.22) at −0.25 eV."]}, "run_times": {"this_property": ["Our DFT code, r²SCAN single point with density of states (16 atoms, 243 k-points, 1,156-point k-mesh for the density of states): 46 s on 16 vCPUs (AMD EPYC)."]}}